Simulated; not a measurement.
{"step": "Al(CH3CH(CH2)CH3)2(CH2CHCH2)* → Al(CH3CH(CH2)CH3)(CH2CHCH2)* + CH3CH(CH2)CH3*", "abbreviations": {"CH3CH(CH2)CH3": "isobutyl, C4H9"}, "face": "NiAl(110)", "about": "Part of a network of reactions for the thermal atomic layer deposition of NiAl on itself. The slab was cut from the crystal at rev-vdW-DF2's lattice (a = 2.881 Å), and is 6.2 Å thick, with its lowest 50% of atoms held and Al and Ni outermost. In rev-vdW-DF2 it had the lowest surface energy of 8 endings of 5 low-index faces that aren't polar, each in its smallest cell, at chemical potentials midway between those of the film's equilibria with its two neighbouring solids. In rev-vdW-DF2's tests of this slab with Cl, CO and an adatom, a finer k-mesh than the energies' moved an energy of adsorption by up to 0.02 eV (1.2%), a wider cell (where the site was the same) by 0.01 eV (1.1%), and more held layers by 0.04 eV (2.9%), where the percentages are of those energies' mean size.", "method": "Plane-wave PAW DFT in our DFT code. rev-vdW-DF2 made the structures and vibrations, from starts that learned potentials proposed, and r²SCAN+rVV10, optB88-vdW and RPBE are single points on those structures. optB88-vdW is close kin to rev-vdW-DF2, so their agreement shows little, and RPBE has no dispersion, so it binds large fragments too weakly. A star marks what is adsorbed. Each fragment is alone in its cell on a clean face, where a film that grows is crowded and rough. Energies are electronic, with no zero-point energy unless they say so. The slab is Al56Ni56, with its lowest 56 atoms held, in a cell of 1.64 nm² by 25 Å, with a dipole correction. Its k-mesh is 2×2 shifted for structures and 3×3 for energies, which are extrapolated from a Gaussian smearing of 0.2 eV. Each energy had a search for lower electronic states. rev-vdW-DF2's also tested for a magnet, and the other methods have spin only where it found one. Wavenumbers are with the slab held still, so by the reduced mass the stretch of a bond to one of its atoms is too low, by up to about half where that atom is much the lighter. Reactants and products are each at their lowest found, and apart, from runs that aren't among those timed here. Free molecules and solids were relaxed in rev-vdW-DF2 too, in cells and meshes of their own, and each method has one cutoff for them and the slab. Atoms count as bonded within 1.22 times the sum of their covalent radii plus 0.1 Å, and hollows of different stacking aren't told apart.", "search": "The learned potential PET-MAD began 18 scans and 40 guesses with the bonds half made, and refined the lowest, which it also tried at 24 other places. Another learned potential climbed from 32 copies of the lowest tops. A second search began from a low pose of Al(CH3CH(CH2)CH3)2(CH2CHCH2)* that DFT had relaxed, and DFT also tried pulling that apart. DFT tried 4 of the lowest paths, and a lower one may exist. Moves between sites and conformers are taken to be faster than the step. One calculator jumped between all these structures, which is the likely cause of any warning on its trajectory's energy.", "known_errors": ["Against 15 barriers of small molecules on Ru, Rh, Ir and NiAl, derived from measurements (three are those of functionals that match molecular beams, one of them RPBE), the mean absolute error was 0.41 eV (46% of the mean size) in rev-vdW-DF2, 0.50 (55%) in r²SCAN+rVV10, 0.35 (39%) in optB88-vdW and 0.16 (18%) in RPBE. On average rev-vdW-DF2 put the 7 from the gas 0.56 eV (77%) too low, the 5 splittings on the surface 0.29 eV (31%) too low and the 3 recombinations 0.28 eV (22%) too high. In rev-vdW-DF2, 29 differences between them of over 0.2 eV (0.87 on average) were 58% off, and 86% had the right sign. So rev-vdW-DF2 missed our pass mark (0.2 eV and 25%, with differences under 50% off and 85% right in sign). RPBE met it. Trends between faces are barely tested. No measured case had a halogen, a precursor or a large ligand, or was on Mo or a silicide.", "In all 26 whole reactions that were checked against tabulated enthalpies (of metal halides, carbonyls and RuO₄), all four methods put the way from the gaseous precursor to the film too far uphill, by a mean 1.6 to 1.9 eV a molecule (47% to 57% of the mean size). Their spread doesn't show this error, and how it's shared among the steps is unknown.", "A random 162 steps were searched again on PET-MAD alone, about three times as hard and from another seed. In rev-vdW-DF2 its top was over 0.1 eV lower (about 14% of a typical barrier) in 24, and that much higher in 11. Only 10 of the lower ones were converged saddles that lead to the products, and those were at most 0.5 eV lower.", "As a test of the program alone, VASP made r²SCAN+rVV10 single points on the same structures for 1099 steps of smaller fragments without spin. Its barriers differed from our DFT code's by a mean 0.004 eV (0.6% of their mean size), and by at most 0.03."], "outcome": "The top is a saddle that was converged on DFT's forces, with a negative curvature along its mode. DFT relaxations from its two sides gave the structures before and after it. Those could stop at 0.05 eV/Å, so either may be a shelf and no true minimum.", "top_above_the_reactants_eV": {"rev-vdW-DF2": 0.39, "r²SCAN+rVV10": 0.41, "optB88-vdW": 0.4, "RPBE": 0.51, "range": "0.12 eV, 28% of their mean size (0.02 eV without RPBE)"}, "top_above_the_free_molecule_eV": {"rev-vdW-DF2": -1.2, "r²SCAN+rVV10": -1.42, "optB88-vdW": -1.15, "RPBE": 0.77, "range": "2.19 eV, 193% of their mean size (0.27 eV without RPBE)", "signs": "differ, but only by RPBE's"}, "reaction_energy_eV": {"rev-vdW-DF2": -0.01, "r²SCAN+rVV10": 0.02, "optB88-vdW": -0.09, "RPBE": -0.14, "range": "0.16 eV, of values near zero (0.11 eV without RPBE)", "signs": "too near zero to tell"}, "rates": {"about": "By transition-state theory, at kT/h over the highest in free energy of the top and the two sides, with no tunnelling, diffusion or count of equivalent paths. Where two fragments meet, a constant is per site, and is to be multiplied by both coverages. The adsorbate's atoms vibrate harmonically on a rigid slab, with imaginary modes and those under 50 cm⁻¹ raised to that, which understates the entropy of what is loosely bound.", "°C": [200, 300, 400], "forward": {"rev-vdW-DF2_zero_point_change_to_the_top_eV": -0.04, "rev-vdW-DF2_prefactor_over_the_top_at_300_°C_per_s": "2.1e+12", "log10_rate_constant_per_s": {"rev-vdW-DF2": [8.6, 9.3, 9.8], "r²SCAN+rVV10": [8.4, 9.1, 9.6], "optB88-vdW": [8.5, 9.2, 9.7], "RPBE": [7.4, 8.3, 8.9], "range": [1.2, 1.0, 0.9], "range_without_RPBE": [0.2, 0.2, 0.2]}}, "backward": {"rev-vdW-DF2_zero_point_change_to_the_top_eV": -0.01, "rev-vdW-DF2_prefactor_over_the_top_at_300_°C_per_s": "5.4e+11", "log10_rate_constant_per_s": {"rev-vdW-DF2": [7.6, 8.3, 8.8], "r²SCAN+rVV10": [7.7, 8.4, 8.9], "optB88-vdW": [6.6, 7.5, 8.1], "RPBE": [5.0, 6.1, 7.0], "range": [2.7, 2.3, 1.9], "range_without_RPBE": [1.1, 0.9, 0.8]}}, "from_the_gas": {"about": "Of an ideal gas that is trapped at every collision, and then either leaves or takes this step, on 15 sites a nm².", "collisions_per_site_and_s_at_10_Pa": [6000.0, 5400.0, 5000.0], "log10_chance_per_collision": {"rev-vdW-DF2": [0.0, 0.0, 0.0], "r²SCAN+rVV10": [0.0, 0.0, 0.0], "optB88-vdW": [0.0, 0.0, 0.0], "RPBE": [-14.8, -13.3, -12.3], "range": [14.8, 13.3, 12.3], "range_without_RPBE": [0.0, 0.0, 0.0]}}}, "in_rev-vdW-DF2": {"apart": {"Al(CH3CH(CH2)CH3)2(CH2CHCH2)*": "Al to 2 Al and 2 Ni; C to 1 Ni (×3)", "Al(CH3CH(CH2)CH3)(CH2CHCH2)*": "Al to 2 Al and 2 Ni; C to 1 Al", "CH3CH(CH2)CH3*": "C to 1 Al and 1 Ni"}, "along_the_path": {"before": {"eV_against_the_top_on_the_structures_mesh": -0.08, "parting_Al1–C2_Å": 2.39, "bonded": "Al to 2 Al and 2 Ni; C to 1 Ni (×3)"}, "top": {"eV_against_the_top_on_the_structures_mesh": 0.0, "parting_Al1–C2_Å": 2.88, "bonded": "Al to 2 Al and 2 Ni; C to 1 Ni (×3)"}, "after": {"eV_against_the_top_on_the_structures_mesh": -0.04, "parting_Al1–C2_Å": 3.41, "bonded": "Al to 1 Al and 1 Ni; C to 1 Al and 1 Ni; H to 1 Al; C to 1 Ni (×2)"}}, "at_the_top": {"bonds_to_the_slab_Å": {"Al1–Ni(s)": [2.37, 2.7], "Al1–Al(s)": [2.77, 3.15], "C2–Ni(s)": [2.09], "C31–Ni(s)": [2.23], "C33–Ni(s)": [2.09]}, "own_bonds_Å": {"C2–C5": 1.54, "C5–C7": 1.52, "C5–C11": 1.53, "Al1–C15": 2.0, "C15–C18": 1.53, "C18–C20": 1.53, "C18–C24": 1.53, "Al1–C28": 2.07, "C28–C31": 1.5, "C31–C33": 1.41}, "bader_charge_e": -0.06, "bader_charges_e": {"Al1": 1.95, "C2": -0.31, "C5": 0.07, "C7": 0.02, "C11": 0.02, "C15": -0.65, "C18": 0.08, "C20": 0.02, "C24": 0.03, "C28": -0.63, "C31": -0.12, "C33": -0.17}, "work_function_eV": {"clean": 4.87, "with_it": 4.26}, "d_band_centre_of_the_bonded_atoms_when_clean_eV": -1.54, "largest_move_of_a_slab_atom_Å": 0.4, "wavenumbers_cm-1": "85i 34 44 54 66 69 72 91 99 108 126 151 155 170 193 206 223 234 240 257 287 290 332 350 357 378 383 395 415 514 533 572 582 625 668 726 800 804 877 887 893 900 918 919 930 939 940 988 996 1005 1025 1047 1065 1140 1141 1155 1163 1173 1173 1188 1208 1273 1277 1286 1289 1329 1342 1343 1360 1363 1373 1380 1389 1418 1424 1429 1435 1438 1442 1445 1446 1449 2735 2751 2778 2831 2865 2876 2904 2908 2920 2922 2926 2957 2964 2966 2979 2983 2988 2993 2994 2996 3000 3001 3072", "structure_Å": "Al1 0.00 0.00 1.94; C2 -1.64 -2.37 2.07; H3 -1.13 -3.36 2.10; H4 -0.99 -1.84 2.80; C5 -3.01 -2.53 2.74; H6 -3.75 -2.87 1.98; C7 -3.53 -1.22 3.34; H8 -3.64 -0.43 2.57; H9 -4.52 -1.36 3.80; H10 -2.84 -0.85 4.11; C11 -2.95 -3.62 3.82; H12 -2.65 -4.59 3.38; H13 -3.93 -3.76 4.30; H14 -2.21 -3.36 4.60; C15 1.16 -0.83 3.34; H16 0.63 -0.77 4.32; H17 1.28 -1.91 3.12; C18 2.55 -0.20 3.50; H19 3.07 -0.27 2.51; C20 2.47 1.29 3.85; H21 1.90 1.43 4.79; H22 1.97 1.86 3.05; H23 3.47 1.72 3.99; C24 3.42 -0.97 4.49; H25 4.43 -0.53 4.56; H26 2.97 -0.93 5.50; H27 3.52 -2.02 4.20; C28 -1.17 1.55 2.66; H29 -2.25 1.33 2.65; H30 -0.84 1.51 3.72; C31 -0.92 2.95 2.19; H32 0.10 3.32 2.35; C33 -1.91 3.95 2.12; H34 -2.93 3.68 2.43; H35 -1.63 4.98 2.36; Al(s) 0.92 -2.24 -0.07; Al(s) -1.54 1.07 -0.11; Ni(s) 0.88 0.27 -0.24; Ni(s) -1.47 -1.45 0.19; Ni(s) -1.48 3.55 0.11"}}, "notes": ["Whatever has over nine atoms other than H is in a wider cell than the rest. Each energy is taken against its own cell's clean slab.", "In RPBE the reactant lies above the free molecule at this structure, so that method's rates here mean little.", "No barrier was sought between the gas and its adsorbed state."], "run_times": ["a search for a fragment's poses with the learned potential PET-MAD (147 atoms): 2,003 s on 16 vCPUs (AMD EPYC).", "a search for a step's saddles with the learned potential PET-MAD, 2 runs (147 atoms): 1,265 to 2,193 s each on 16 vCPUs (AMD EPYC).", "rev-vdW-DF2 search for a saddle and its ends in our DFT code, with the learned potential PET-MAD choosing the steps, 4 runs (147 atoms): 824 to 5,680 s each on 16 vCPUs (AMD EPYC, Intel Xeon).", "rev-vdW-DF2 relaxation of a slab in our DFT code (112 atoms): 39 s on 16 vCPUs (AMD EPYC).", "rev-vdW-DF2 single point on a slab in our DFT code, with a search for lower electronic states, 3 runs (112 to 147 atoms): 30 to 581 s each on 16 vCPUs (AMD EPYC).", "r²SCAN+rVV10 single point on a slab in our DFT code, with a search for lower electronic states, 2 runs (112 to 147 atoms): 181 to 396 s each on 16 vCPUs (AMD EPYC).", "optB88-vdW single point on a slab in our DFT code, with a search for lower electronic states, 2 runs (112 to 147 atoms): 49 to 156 s each on 16 vCPUs (AMD EPYC).", "RPBE single point on a slab in our DFT code, with a search for lower electronic states, 2 runs (112 to 147 atoms): 39 to 141 s each on 16 vCPUs (AMD EPYC).", "searches for saddles and their ends with a learned potential, and not DFT (147 atoms): 30 s on one shared H100.", "rev-vdW-DF2 force constants of an adsorbate by finite differences in our DFT code, 6 runs (147 atoms): 1,224 to 1,502 s each on 16 vCPUs (AMD EPYC)."]}